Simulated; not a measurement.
{"formula": "NbRuZn4", "space_group": "F-43m", "property": "relaxed structure and formation energy", "method": {"name": "r²SCAN", "program": "dft", "known_error": "On alloys and other crystals with few anions or none in our tests, it missed measured formation enthalpies by 0.05 eV per atom and volumes by 1.5% on average. Its competing phases and elements may have used any of our builds. Put on one zero, their energies agreed within 0.13 meV per atom in nine of ten, but about one magnetic run in fifty ended in another state."}, "notes": ["A learned potential took the relaxation's first steps, and DFT finished it. No distortion of lower symmetry was looked for, except any that an order of spins or orbitals brings, so the crystal may be unstable against one.", "The hull is built from a list of measured and predicted phases of these elements, in the same method. Most of those were relaxed by a learned potential and then loosely by DFT, which in a few left the potential's cell as it was.", "In our tests the cohesive energies of 22 transition metals missed by 0.4 eV per atom on average, and a compound carries its elements' errors in proportion.", "The states at the Fermi level are averaged over about 0.1 eV.", "The formation energy is relative to bcc Nb, hcp Ru and hcp Zn.", "Our list of phases has no other structure of this formula, so none was compared."], "structure": {"cell": {"a": 6.916}, "sites": [["Nb", "4a", 0, 0, 0], ["Ru", "4c", 0.25, 0.25, 0.25], ["Zn", "16e", 0.6249, 0.6249, 0.6249]], "relaxed_in": "r²SCAN", "before_relaxation": {"source": "a calculated one from the Alexandria database", "space_group": "F-43m", "cell": {"a": 6.995}, "sites": [["Nb", "4a", 0, 0, 0], ["Ru", "4c", 0.25, 0.25, 0.25], ["Zn", "16e", 0.625, 0.625, 0.625]]}}, "values": {"formation_energy_eV_per_atom": -0.148, "energy_above_hull_meV_per_atom": 72, "cohesive_energy_eV_per_atom": 3.25, "band_gap_eV": 0.0, "states_at_fermi_level_per_eV_per_atom": 0.47, "unenhanced_sommerfeld_coefficient_mJ_per_K2_per_mol_of_atoms": 1.12, "density_g_per_cm3": 9.15, "volume_Å3_per_atom": 13.78, "magnetic_order": "none", "dimensions_of_bonding": 3, "is_polar": false, "nearest_neighbours_Å": {"Zn–Zn": 2.44, "Nb–Zn": 2.87, "Ru–Zn": 2.87}, "neighbours": {"Nb": "12 Zn at 2.87 Å and 4 Ru at 2.99 Å", "Ru": "12 Zn at 2.87 Å and 4 Nb at 2.99 Å", "Zn": "6 Zn (3 at 2.44 and 3 at 2.45 Å), 3 Ru at 2.87 Å and 3 Nb at 2.87 Å [icosahedron]"}, "lowest_mixture_of_other_formulas": [{"formula": "RuZn6", "space_group": "Fm-3m", "share_of_atoms": 0.449, "formation_energy_eV_per_atom": -0.162, "structure_is_from": "OQMD"}, {"formula": "NbZn2", "space_group": "P6_3/mmc", "share_of_atoms": 0.346, "formation_energy_eV_per_atom": -0.232, "structure_is_from": "the Materials Project"}, {"formula": "NbRu2Zn", "space_group": "Fm-3m", "share_of_atoms": 0.205, "formation_energy_eV_per_atom": -0.327, "structure_is_from": "the Materials Project"}], "energy_above_that_mixture_meV_per_atom": 72}, "notes_on_the_results": {"notes": ["No lower state came from starting with parallel or opposed spins. The first, coarse run had moments, which died in the relaxation."]}, "run_times": {"relaxation_and_ground_state": ["The learned potential PET-MAD, first guess at the structure, which DFT may not use (6 atoms): 11 s on 4 vCPUs (AMD EPYC).", "r²SCAN single point, 10 runs: from 5 s (6 atoms, 7×7×7 k-mesh, light settings) to 22 s (12 atoms, 256 k-points, spin-polarised, light settings) on 4 vCPUs, summing to 98 s.", "r²SCAN relaxation, 2 runs (6 atoms, 432 k-points, spin-polarised, 4 steps): 15 to 18 s each on 4 vCPUs.", "r²SCAN single point with band energies (6 atoms, 8×8×8 k-mesh, bands at 108 k-points): 10 s on 4 vCPUs (AMD EPYC).", "Together these used 10 vCPU-minutes."]}}